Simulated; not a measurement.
{"formula": "Y2MgCo2", "space_group": "P4/mbm", "property": "relaxed structure and formation energy", "method": {"name": "r²SCAN", "program": "dft", "known_error": "On magnetic metals in our tests, it missed measured formation enthalpies by 0.08 eV per atom and volumes by 2% on average. Its competing phases and elements may have used any of our builds. Put on one zero, their energies agreed within 0.13 meV per atom in nine of ten, but about one magnetic run in fifty ended in another state."}, "notes": ["A learned potential took the relaxation's first steps, and DFT finished it. No distortion of lower symmetry was looked for, except any that an order of spins or orbitals brings, so the crystal may be unstable against one.", "The hull is built from a list of measured and predicted phases of these elements, in the same method. Most of those were relaxed by a learned potential and then loosely by DFT, which in a few left the potential's cell as it was.", "In our tests the cohesive energies of 22 transition metals missed by 0.4 eV per atom on average, and a compound carries its elements' errors in proportion.", "The states at the Fermi level are averaged over about 0.1 eV.", "The formation energy is relative to hcp Y (ferromagnetic in r²SCAN, unlike the real metal; the moments lower that metal by about 40 meV per Y atom), hcp Mg and ferromagnetic fcc Co (lower in r²SCAN than its usual form).", "r²SCAN puts the magnetic metals Cr, Fe and Co too low in energy beside many of their compounds, so one that has been made can seem unstable, most of all where that element is among its competing phases. In our tests, the formation energies of CoSb, Co₂P, Zr₂Co, HfCo₂, FeGe, FeSi and Cr₃Si lay about 0.1 to 0.2 eV per atom above measured ones, but those of Pt's alloys with Cr or Fe (CrPt₃, FePt, FePt₃ and Fe₃Pt) lay about as far below.", "r²SCAN can give a metal moments that are too large, or that the real one lacks, and can choose the wrong order."], "structure": {"cell": {"a": 7.502, "c": 3.725}, "sites": [["Y", "4g", 0.1802, 0.6802, 0], ["Mg", "2b", 0, 0, 0.5], ["Co", "4h", 0.3933, 0.8933, 0.5]], "relaxed_in": "r²SCAN", "before_relaxation": {"source": "a calculated one from the Alexandria database", "space_group": "P4/mbm", "cell": {"a": 7.123, "c": 3.987}, "sites": [["Y", "4g", 0.1771, 0.6771, 0], ["Mg", "2b", 0, 0, 0.5], ["Co", "4h", 0.3872, 0.8872, 0.5]]}}, "values": {"formation_energy_eV_per_atom": -0.051, "energy_above_hull_meV_per_atom": 75, "cohesive_energy_eV_per_atom": 3.93, "band_gap_eV": 0.0, "states_at_fermi_level_per_eV_per_atom": 0.65, "unenhanced_sommerfeld_coefficient_mJ_per_K2_per_mol_of_atoms": 1.53, "density_g_per_cm3": 5.07, "volume_Å3_per_atom": 20.96, "magnetic_order": "antiferromagnetic", "kind_of_order_is_decided_in_this_method": true, "net_moment_μB_per_formula_unit": 0.0, "dimensions_of_bonding": 3, "is_polar": false, "nearest_neighbours_Å": {"Co–Co": 2.26, "Y–Co": 2.9, "Mg–Co": 3.06}, "neighbours": {"Y": "6 Co (4 at 2.90 and 2 at 2.93 Å) and 4 Mg at 3.32 Å", "Mg": "4 Co at 3.06 Å and 8 Y at 3.32 Å", "Co": "1 Co at 2.26 Å, 6 Y (4 at 2.90 and 2 at 2.93 Å) and 2 Mg at 3.06 Å"}, "shortest_distances_of_other_pairs_Å": {"Y–Y": 3.73, "Mg–Mg": 3.73}, "lowest_mixture_of_other_formulas": [{"formula": "Y3Co8", "space_group": "Im-3m", "share_of_atoms": 0.44, "formation_energy_eV_per_atom": -0.14, "structure_is_by_analogy": true}, {"formula": "YMg", "space_group": "Pm-3m", "share_of_atoms": 0.4, "formation_energy_eV_per_atom": -0.112, "structure_is_from": "the Materials Project"}, {"formula": "YCo", "space_group": "R-3m", "share_of_atoms": 0.16, "formation_energy_eV_per_atom": -0.116, "structure_is_from": "the Materials Project"}], "energy_above_that_mixture_meV_per_atom": 75}, "notes_on_the_results": {"notes": ["Another structure of this formula, one built by analogy with a form of Y₂Co₂Cd, in space group Cmmm, lies 70 meV per atom below the crystal. That structure has a formation energy of −0.121 eV per atom and 21.7 Å³ per atom, and is listed with 5 atoms in its primitive cell. On its own mesh of k-points, that structure's gap is zero in r²SCAN.", "The relaxed crystal is itself among the listed phases, one built by analogy with a form of Y₂MgNi₂."]}, "run_times": {"relaxation_and_ground_state": ["The learned potential PET-OMat, first guess at the structure, which DFT may not use (10 atoms): 11 s on 4 vCPUs (Intel Xeon).", "r²SCAN single point, 7 runs (10 atoms): from 11 s (48 k-points, spin-polarised) to 47 s (160 k-points, spin-polarised, light settings) on 4 vCPUs (Intel Xeon), summing to 3.1 min.", "r²SCAN single point, 9 runs (spin-polarised): from 11 s (20 atoms, 80 k-points, light settings) to 63 s (20 atoms, 96 k-points, light settings) on 16 vCPUs (Intel Xeon), summing to 3.5 min.", "r²SCAN relaxation, 3 runs (spin-polarised): from 14 s (10 atoms, 180 k-points, 4 steps) to 83 s (20 atoms, 5×5×5 k-mesh, 7 steps) on 16 vCPUs (Intel Xeon), summing to 2.0 min.", "r²SCAN single point with band energies (10 atoms, 448 k-points, bands at 198 k-points, spin-polarised): 19 s on 16 vCPUs (Intel Xeon).", "Together these used 1.8 vCPU-hours."]}}